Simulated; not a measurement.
{"film": "amorphous In–Ga–Zn oxide (In:Ga:Zn = 2:3:1)", "defect": "one added H", "method": "Plane-wave PAW DFT in VASP 6.6.1, with the potentials In_d, Ga_d_GW, Zn, O and H, at 450 eV, in a periodic amorphous cell of about 72 metal atoms, made self-consistent at the one k-point (¼, ¼, ¼). Each run begins with a rough one in PBEsol, which in a charged cell gives a BRMIX warning, as it starts from neutral atoms. Every run is a single point at a structure that r²SCAN relaxed in our DFT code, in a cell that a learned potential had quenched. A defect's structure is a minimum from a search about one site. It needn't be the lowest there, nor its charge the stable one. The cell has one defect for about 100 O, and a uniform background cancels any charge. Its O are matched to the perfect film's by the least movement, which also names any vacant site, and a distance from the defect is from the nearest of that site and its H. r²SCAN and LAK are meta-GGAs, and HSE06 is a screened hybrid. A quadrupole coupling, as NMR sees it, is C_Q = eQV_zz/h, where V_zz is the largest principal value in size of the electric field gradient at the nucleus, with the atoms at rest and no spin. η is that tensor's asymmetry, from 0 to 1, and near 1 the sign of C_Q means little. Q is 2.85783 for ²H, −25.58 for ¹⁷O, 772 for ¹¹⁵In, 107 for ⁷¹Ga and 122 for ⁶⁷Zn, in mb (Pyykkö, Mol. Phys. 116, 1328, 2018), the last good to 8%. The cores are frozen, so their polarisation is left out. The atoms described are any H, any hydroxyl's O, the nearest metal to any H on metal and, where electrons are trapped, the nearby metal or pair of metals whose spheres gain most s electrons in r²SCAN. Beside an H, those must also match the metals that hold the electrons in our DFT code. If that leaves no O or no metal, the most changed one is added, which is that within 4 Å whose 1s level the defect moves most, up or down. In, Ga and Zn count as bonded to O within 2.65, 2.35 and 2.5 Å, and to H within 2.45, 2.2 and 2.25, and H to O within 1.3.", "film's_making": "The film is modelled by 8 cubic, periodic and stoichiometric cells of 174 atoms, with no surface and no hydrogen of their own. A learned potential cooled each from a melt, at 10 K/ps from 1,900 to 700 K, at no pressure. r²SCAN relaxed the cells to zero pressure, though a cube keeps a shear stress of about 1 GPa, and aged them: it put a vacancy (neutral, and +2) or a proton at each O, or a hydride beside each metal atom, relaxed, undid that and relaxed again, and kept any form that was over 0.04 eV lower with no O–O or metal–metal bond. A wider search can still find lower ones. A sputtered or ALD film isn't made so, and its structure may differ.", "known_errors": "Against PySCF's r²SCAN with all electrons in 11 small molecules, the gradients at In, Ga and Zn were on average 10 to 12% too small with the usual potentials, and 2 to 4% with semicore ones, which free the next s and p shells. With either they were about 4% too small at O, and 3% too large at H. In four cells of amorphous InGaZnO₄, semicore potentials raised In's by 10%, Ga's by 9% and Zn's by 4%. No value here is corrected for that. In five defects' cells with the usual potentials, a cutoff of 600 eV or four k-points moved an element's in r²SCAN by under 1% on average. No larger cell was tried, and no second code has repeated a film.", "lab_check": "Against seven measured couplings of Zn, Ga and O in crystalline oxides and hydroxides, r²SCAN's median miss was 20%, which misses our bar of 15%, LAK's 20% and HSE06's 18%. r²SCAN's were 20 to 26% too small at three Ga, 43% at the one Zn, and up to 17% too large at three O. With semicore potentials, which we tried afterwards, its median miss was 18%. We found none at In or H, or in a film.", "series": "Quadrupole couplings: added H atoms in amorphous In–Ga–Zn oxide (In:Ga:Zn = 2:3:1)", "cell": {"name": "cell 5, site 98", "atoms_with_no_defect": "In24 Ga36 Zn12 O102", "side_Å": 12.95, "film's_density_g/cm³": 5.81}, "charge": "−1", "hydrogen_is": "a hydroxyl", "atoms_within_4_Å_of_the_defect_or_described_below,_by_their_numbers_in_this_cell,_xyz_in_Å": "H 174: 0.00 0.00 0.00; O 155: -0.02 -0.99 0.03; O 98: -0.06 1.81 0.02; O 148: 2.07 0.36 1.06; In 23: -1.80 -1.48 -1.21; In 22: 2.13 -1.58 0.17; In 3: 0.48 1.72 2.01; In 8: -0.83 -1.78 1.99; O 126: -0.77 0.26 2.75; In 11: 2.03 1.99 -0.59; O 145: -2.54 -1.29 0.87; O 163: -2.45 0.51 -1.67; O 102: 2.56 -0.30 -1.68; In 0: -1.94 2.37 -0.77; O 79: -0.09 -1.64 -2.73; O 118: 1.16 1.87 -2.51; O 165: 1.27 -2.50 1.97; O 82: -0.89 -3.40 -0.92; Zn 67: -2.68 0.93 2.66; Ga 37: 0.50 -3.27 -2.10; Ga 24: 2.12 0.54 -3.27; O 164: -2.99 2.23 1.27", "about_this_form": ["In r²SCAN this form's highest filled level lies over the conduction edge or within 0.3 eV of it, so in a larger cell the band may take its electrons.", "Its H is bonded as at charge +1, and metals nearby trap the two further electrons. Except in Ga-rich films with no In, such forms nearly always lie over their site's form at +1 in HSE06, even with the Fermi level at the conduction edge.", "The film doesn't go back once this defect is undone, so its changes include a lasting rearrangement."], "nuclei": [{"nucleus": "²H of atom 174", "is": "a hydroxyl's H", "neighbours_(and_how_many_O_each_metal_has)": "nearest O at 0.989 and 1.81 Å; its O has In at 2.22 Å (6 O), In at 2.23 Å (6 O), In at 2.27 Å (6 O)", "C_Q_MHz": {"r²SCAN": 0.22, "LAK": 0.219, "HSE06": 0.221}, "η": {"r²SCAN": 0.04, "LAK": 0.04, "HSE06": 0.03}}, {"nucleus": "¹⁷O of atom 155", "is": "a hydroxyl's O", "neighbours_(and_how_many_O_each_metal_has)": "In at 2.22 Å (6 O), In at 2.23 Å (6 O), In at 2.27 Å (6 O); H at 0.989 Å", "from_the_defect_Å": 0.99, "in_the_perfect_film": "In at 2.11 Å (6 O), In at 2.20 Å (6 O), In at 2.22 Å (5 O), In at 2.32 Å (6 O)", "moved_from_there_Å": 0.3, "in_the_perfect_film_in_r²SCAN": {"C_Q_MHz": 4.42, "η": 0.29}, "C_Q_MHz": {"r²SCAN": -5.05, "LAK": -5.37, "HSE06": -5.0}, "η": {"r²SCAN": 0.42, "LAK": 0.35, "HSE06": 0.45}}, {"nucleus": "¹¹⁵In of atom 11", "is": "a metal with a share of the trapped electrons", "neighbours": "O at 2.12, 2.19, 2.32 and 2.59 Å; nearest metal Ga at 2.76 Å", "from_the_defect_Å": 2.91, "in_the_perfect_film": "O at 2.08, 2.11, 2.13, 2.13, 2.38 and 2.41 Å; nearest metal Ga at 3.05 Å", "moved_from_there_Å": 2.12, "s_electrons_gained_in_r²SCAN": 0.25, "in_the_perfect_film_in_r²SCAN": {"C_Q_MHz": 389, "η": 0.07}, "C_Q_MHz": {"r²SCAN": -392, "LAK": -406, "HSE06": -420}, "η": {"r²SCAN": 0.89, "LAK": 0.85, "HSE06": 0.85}}], "other_atoms_within_4_Å": {"columns": "the atom (and its neighbours), its distance from the defect in Å, C_Q in MHz in the perfect film in r²SCAN, the same here in r²SCAN, LAK and HSE06, and η here in r²SCAN", "rows": ["O 98 (In3) 1.81 5.12 3.75 3.47 4.00 0.89", "O 148 (In3Ga) 2.35 3.91 2.89 2.74 3.19 0.30", "In 23 (6 O) 2.62 147 150 150 157 0.39", "In 22 (6 O, was 5 O) 2.66 -258 167 164 177 0.53", "In 3 (5 O) 2.68 182 -175 -174 -186 0.76", "In 8 (6 O) 2.80 -91 137 136 143 0.78", "O 126 (In3Zn) 2.87 0.91 -1.29 1.22 -1.41 0.89", "O 145 (In2Ga) 2.98 4.10 4.28 3.96 4.54 0.80", "O 163 (In2Ga) 3.01 5.16 6.02 5.59 6.30 0.31", "O 102 (In2Ga2, was InGa2) 3.08 4.62 3.27 3.04 3.49 0.71", "In 0 (5 O, was 6 O) 3.16 -102 179 175 188 0.95", "O 79 (In2Ga, was In3Ga) 3.18 3.97 4.77 4.47 4.96 0.92", "O 118 (InGa2, was InGa2Zn) 3.34 -2.12 4.95 4.60 5.16 0.67", "O 165 (In4) 3.43 -1.45 -1.69 -1.68 -1.68 0.27", "O 82 (InGa2) 3.63 5.27 5.07 4.72 5.30 0.27", "Zn 67 (4 O) 3.89 17.0 -19.3 -19.7 -20.2 0.79", "Ga 37 (4 O) 3.92 -14.6 -12.4 -12.4 -13.0 0.49", "Ga 24 (4 O, was 5 O) 3.93 -14.1 25.5 25.5 26.5 0.35", "O 164 (InGaZn2) 3.94 -2.24 1.87 1.75 1.97 0.64"]}, "run_times": ["r²SCAN ground state, with core levels and field gradients, in VASP, 2 runs (174 to 175 atoms): 532 to 768 s each on 16 vCPUs (Intel Xeon).", "LAK ground state, with core levels and field gradients, in VASP (175 atoms): 884 s on 16 vCPUs (AMD EPYC).", "HSE06 ground state, with core levels and field gradients, in VASP (175 atoms): 4,042 s on 16 vCPUs (Intel Xeon)."]}